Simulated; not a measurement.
{"formula": "MnZrF6", "space_group": "C2/m", "property": "magnetic ordering temperature, exchange couplings and magnons", "method": {"name": "r²SCAN+U+rVV10 (U = 1.7 eV on Mn) fit to collinear orders' energies, with a classical Monte Carlo", "program": "The DFT code and UppASD 6.0.2", "known_error": "On oxides and fluorides with a U it was mostly too low, and came within a quarter of the measured ordering temperature for 7 of 9 in our first test but only 1 of 11 in a second, where it gave 0.1 to 2 times the measured one, and it was far too high for a ferromagnetic iodide."}, "notes": ["These values belong to the calculated collinear order, which may well not be the real one, and another order would have others.", "The couplings are from the energies of collinear orders, with the relaxed crystal held. 20 runs were made, in cells of up to 32 atoms. The k-meshes have 24 to 48 points.", "The model leaves out anisotropy, which can hold a collinear order against a small gain.", "The Curie–Weiss temperature is much rougher than an ordering temperature, and can have the wrong sign where couplings compete.", "A coupling's neighbours are the number of such pairs that an atom of its first site has, on average.", "With the same couplings, quantum spins S would have mean-field and Curie–Weiss temperatures (S + 1)/S times as large as these classical ones.", "With a U the couplings and magnons may still be too strong. Classical spins order too low, which can hide that in the temperature.", "The remaining notes are on the crystal's structure and ground state.", "In our tests on five chlorides and bromides, the gap in r²SCAN with a U was up to 1.5 eV too narrow. We have tested no fluoride, whose gap may be several eV too narrow.", "r²SCAN+U+rVV10 can choose the wrong magnetic order, or give one to a crystal that really has none."], "caution": "Some of these results are doubtful; see the notes after them.", "structure": {"cell": {"a": 5.243, "b": 8.189, "c": 5.242, "beta": 101.89}, "sites": [["Mn", "2a", 0, 0, 0], ["Zr", "2d", 0, 0.5, 0.5], ["F", "4i", 0.2511, 0, 0.7445], ["F", "8j", 0.2351, 0.3425, 0.7378]], "relaxed_in": "r²SCAN+U+rVV10 (U = 1.7 eV on Mn)", "starting_structure": "a calculated one from the Alexandria database"}, "values": {"curie_temperature_K": null, "mean_field_temperature_K": null, "curie_weiss_temperature_K": -1.2, "model_keeps_the_order": false, "magnon_bandwidth_meV": null, "mean_spins_with_what_they_induce_μB": {"Mn": 5.0}, "chief_couplings": [{"pair": "Mn–Mn", "distance_Å": 4.86, "neighbours": 4, "J_meV": 0.0}, {"pair": "Mn–Mn", "distance_Å": 5.24, "neighbours": 4, "J_meV": -0.02}, {"pair": "Mn–Mn", "distance_Å": 6.61, "neighbours": 2, "J_meV": 0.01}, {"pair": "Mn–Mn", "distance_Å": 6.74, "neighbours": 4, "J_meV": 0.0}, {"pair": "Mn–Mn", "distance_Å": 7.54, "neighbours": 4, "J_meV": 0.0}, {"pair": "Mn–Mn", "distance_Å": 8.14, "neighbours": 2, "J_meV": -0.12}]}, "ground_state": {"method": "r²SCAN+U+rVV10", "program": "dft", "energy_above_hull_meV_per_atom": 98, "magnetic_order": "ferromagnetic", "kind_of_order_is_decided_in_this_method": false}, "notes_on_the_results": {"notes": ["They are fitted to E = −Σ J e·e over pairs of unit vectors, so a positive J favours parallel spins. There are 7 couplings, out to 8.1 Å, which take in those of longer bonds. The fit misses the energies by 0.00 meV per spin, where those energies span 0.28 meV per spin. One of the orders lies 0.28 meV per spin below the calculated order.", "All of one atom's couplings add up to: Mn −0.32 meV.", "Cooled in UppASD, the model ends in a spiral or canted state, 0.29 meV per spin below this order. In that state the Mn–Mn pairs at 5.24 Å that are parallel in this order have a mean cosine of −0.11, and the Mn–Mn pairs at 8.14 Å that are parallel in this order have a mean cosine of −0.97.", "In a classical Monte Carlo (UppASD) the cooled state orders at 0.39 K, against 0.99 K in mean field. Since that state isn't the collinear order that was calculated, neither of its temperatures is given as a value. In one direction the order has next to no stiffness, so the Monte Carlo's figure depends much on the shape of the sample that was simulated, and isn't given as a value.", "The remaining notes are on the crystal's structure and ground state.", "Another structure of this formula, one from our own calculations in space group C2/m too but with its atoms arranged differently, lies 97 meV per atom below the crystal.", "The magnetic order is undecided, since the lowest states are too close to rank with confidence.", "The gap depends on the order: in r²SCAN+U+rVV10 and on the same k-points, another state, with opposed spins and no net moment, has a gap that is 0.24 eV wider."]}, "run_times": {"this_property": ["r²SCAN+U+rVV10 single point, 6 runs (16 atoms, spin-polarised): from 15 s (45 k-points) to 28 s (48 k-points) on 4 vCPUs (Intel Xeon), summing to 1.9 min.", "r²SCAN+U+rVV10 single point, 14 runs (spin-polarised): from 4 s (16 atoms, 48 k-points) to 40 s (32 atoms, 3×3×3 k-mesh) on 16 vCPUs, summing to 2.9 min.", "UppASD, classical Heisenberg Monte Carlo temperature scan with the model's ground state (1 spin and 10 couplings per cell, supercells of some thousands of spins): 14 s on 16 vCPUs (Intel Xeon).", "Together these used 58 vCPU-minutes."]}}